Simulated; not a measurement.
{"formula": "Mg2V2O7", "space_group": "P-1", "property": "point defect", "of": {"defect": "Al on Mg's site", "site": ["Mg", "2i", 0.012, 0.2896, 0.084]}, "method": {"name": "r²SCAN supercell at one k-point, searched from several starting structures in PBEsol, corrected for its size, and set against HSE06's band edges, with the energies of the states that are stable or nearly so from a larger supercell of 176 atoms", "program": "VASP 6.6.1, with our DFT code for the band edges and the permittivity, and pydefect 0.10.1 for the correction", "known_error": "Twenty donors' levels were 0.15 eV from measured ones on average, but the seven deeper than 0.1 eV were 0.4 off and the worst 1.4; formation energies were 0.5 eV off for Schottky and Frenkel pairs, nearly all in halides, and a like calculation of neutral oxygen vacancies was 0.8 eV off; those tests had no larger supercell."}, "notes": ["Only the nearest neighbours are listed, so longer bonds may be left out. An element's sites are numbered in the order in which the structure lists them. In such a compound of V, HSE06's gap may be too wide as well as too narrow, and the levels' depths err with it. The edges' error also passes into the formation energies of charged states, and of those with a shallow or localised carrier.", "The remaining notes are on the crystal's structure and ground state.", "A real form can lie above another if it is made at high pressure or temperature. DFT can also misrank two forms, as r²SCAN puts rutile above anatase, and hcp Co above bcc.", "In our tests on thirteen oxides of pentavalent V, the gap in r²SCAN was from 13% narrower than the measured one to 30% wider, and more often wider."], "caution": "Some of these results are doubtful; see the notes after them.", "values": {"host_band_gap_eV": 4.32, "stable_charges": [1, 0], "further_charges_may_be_stable": true, "transition_levels": [{"charges": "+1/0", "above_valence_band_eV": 3.2, "below_conduction_band_eV": 1.12}], "formation_energy_with_fermi_level_at_valence_band_top_eV": {"+1": -2.73, "0": 0.47}, "formation_energy_with_fermi_level_in_mid_gap_eV": -0.58, "growth_for_these_energies": {"favours_the_defect": "most", "chemical_potentials_from_elements_at_0_K_eV": {"Al": -5.36, "Mg": -4.45}, "in_equilibrium_with": ["solid Mg₃V₂O₈ from the Materials Project", "solid V₉O₁₇", "solid AlVO₄ from the Materials Project"]}, "unpaired_electrons": {"+1": 0, "0": 1}, "capture_of_a_carrier": {"charge_before": 0, "captures": "hole", "zero_phonon_line_eV": 3.2, "relaxation_energy_eV": 0.96, "mean_phonon_energy_meV": 81, "huang_rhys_factor": 11.9, "classical_barrier_to_nonradiative_capture_eV": 1.31, "emission_peak_if_radiative_eV": 2.24, "emission_width_at_300_K_eV": 0.69}}, "structure": {"cell": {"a": 4.93, "b": 5.407, "c": 10.593, "alpha": 101.01, "beta": 102.38, "gamma": 98.56}, "sites": [["Mg", "2i", 0.012, 0.2896, 0.084], ["Mg", "2i", 0.0738, 0.2869, 0.5832], ["V", "2i", 0.3575, 0.2905, 0.8634], ["V", "2i", 0.4621, 0.1524, 0.3598], ["O", "2i", 0.1325, 0.4599, 0.7863], ["O", "2i", 0.1925, 0.0784, 0.933], ["O", "2i", 0.2095, 0.0543, 0.4379], ["O", "2i", 0.2642, 0.6147, 0.5402], ["O", "2i", 0.2929, 0.5813, 0.0449], ["O", "2i", 0.317, 0.2636, 0.2345], ["O", "2i", 0.3981, 0.1193, 0.7096]], "relaxed_in": "r²SCAN", "starting_structure": "a measured one from the Crystallography Open Database"}, "ground_state": {"method": "r²SCAN", "program": "our DFT code", "energy_above_hull_meV_per_atom": 9, "magnetic_order": "none"}, "notes_on_the_results": {"notes": ["Charges from +1 to −1 were calculated, in a supercell of 88 atoms whose images lie 10.5 Å apart. There, at one mean-value k-point, away from Γ, VASP relaxed 39 defect structures with PBEsol, and then, with r²SCAN, the best at each charge that the defect held. A relaxation stops, often at its first step in the second functional, once it is predicted to gain under 4 meV more in the first or 8 meV in the second, and that gain is counted. One that runs out of steps may have up to 50 meV left. The size correction (after Kumagai and Oba) uses a static permittivity of 7.6 to 18.7 by axis. Each of two sites of Mg had its own search through the charges. The numbers here are for the site Mg1, on which the defect costs least in r²SCAN, to within 0.05 eV, at a charge of 0.", "Aligned by the mean electrostatic potential, HSE06's valence-band top lies 0.70 eV below r²SCAN's, and its conduction-band bottom 0.55 eV above r²SCAN's, whose gap is 3.07 eV with the supercell's settings. Unless it is said below, a deep level stays put while those edges move, so its depth changes by that edge's shift.", "With r²SCAN, VASP also relaxed the states that are stable or nearly so in a larger supercell, of 176 atoms whose images lie 13.2 Å apart, and corrected them likewise. That changed their energies by −0.01 eV at +1 and 0.00 eV at 0. The results include those changes, while the structures, the relaxation that follows a capture and any other state's energy are the first cell's. Counting from the valence-band top, the first cell alone gave (+1/0) at 3.19 eV.", "It isn't clear whether one of its orbitals shifts with a band edge from r²SCAN to HSE06, which leaves its acceptor level (between 3.98 and 4.32 eV above the valence-band top) unsettled.", "At a charge of +1, it has 6 O at 1.85 to 1.99 Å, where Mg had 6 O at 1.99 to 2.21 Å. At a charge of 0, with one unpaired electron and 82% of the atoms' spin on one V, it has 6 O at 1.86 to 1.98 Å, where Mg had 6 O at 1.99 to 2.21 Å.", "At a charge of 0 the defect can capture a hole from the valence-band top, which frees 3.20 eV. The atoms then move, by 2.6 amu^½ Å in mass-weighted distance, and give 0.96 eV to phonons, so the emission peaks at 2.24 eV. Of that relaxation, 0.28 eV is the correction for the cell's size, mostly for the ions' polarisation beyond it. The motion and its forces are only those within the cell. By the forces that set off that motion, the phonons' mean energy is 81 meV, and so the Huang–Rhys factor is 12. That makes the band 0.66 eV wide at half its height in the cold, and 0.69 eV at 300 K. The two states' parabolas cross 1.3 eV up, which is the classical barrier to capture without light. Any error in HSE06's gap passes into these energies. Stiff modes rule the phonons' mean energy, so the Huang–Rhys factor is a lower bound. The hole is taken from its band's edge, though by this method it first traps itself in this crystal, by 0.74 eV, which would lower the zero-phonon line by as much. In our tests in GaN, this method's emission peaks were 0.15 to 0.9 eV too low.", "At a charge of −1 the extra electrons spread widely from each of the search's usual starting structures that settled in PBEsol, whose conduction band lies too low. A DX centre isn't ruled out.", "The levels on the other site are only for information, and are from r²SCAN's energies in the first supercell, counted from HSE06's valence-band top. On Mg2 it costs 0.18 eV more in mid-gap, and has (+1/0) at 3.07 eV.", "These numbers aren't settled, and are only for information. With the Fermi level at the valence-band top, the formation energy came out at 5.54 eV at a charge of −1.", "O₂ is taken as no richer than at 1000 K and 1 bar, and all else is at 0 K. With the Fermi level less than 2.73 eV above the valence-band top its energy is below zero, so it would form until it had pushed the Fermi level back.", "The remaining notes are on the crystal's structure and ground state.", "The crystal lies 9 meV per atom above another structure of this formula, a measured one (COD 9009746) in space group P2_1/c."]}, "run_times": {"this_property": ["Our DFT code, r²SCAN single point (22 atoms, 40 k-points): 23 s on 4 vCPUs (Intel Xeon).", "Our DFT code, HSE06 single point with band energies (22 atoms, 24 k-points, bands at 5 k-points): 97 s on 16 vCPUs (AMD EPYC).", "Our DFT code, r²SCAN single point with band energies (22 atoms, 84 k-points, bands at 4 k-points): 7 s on 16 vCPUs (AMD EPYC).", "Our DFT code, r²SCAN DFPT Γ-point phonons, permittivity and Born charges with their ground state (22 atoms, 40 k-points, further k-points of its own for the field's response): 5 s on one H100 GPU.", "pydefect, finite-size charge corrections, 41 runs: 2 to 3 s each on 4 vCPUs (AMD EPYC), summing to 93 s.", "Its runs, timed or not, include those on the perfect crystal, and any on an element, but not those behind its hull of competing phases."]}}